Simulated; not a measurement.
{"formula": "ScFe4Sb12", "space_group": "Im-3", "property": "Bader charges", "method": {"name": "r²SCAN, with Bader's analysis of the density", "program": "our DFT code", "known_error": "In our tests on over 100 crystals, our DFT code's and VASP's mean charges of an element differed by 0.01 e in the median, and by about 0.3 e at most, in perchlorates, where our DFT code's match a calculation with all the electrons."}, "notes": ["A Bader charge is not an oxidation state: in a salt it's usually smaller, and in an alloy it also counts how the atoms share the space.", "Our own script averages the atoms' charges, and gives any maximum of the density on a bond between two like atoms of a non-metal or metalloid to those atoms.", "Electrons between the atoms, as in an electride, count as an atom's unless the density has a maximum there.", "The values leave out spin–orbit coupling.", "The remaining notes are on the crystal's structure and ground state.", "r²SCAN puts the magnetic metals Cr, Fe and Co too low in energy beside many of their compounds, so one that has been made can seem unstable, most of all where that element is among its competing phases.", "r²SCAN can give a metal moments that are too large, or that the real one lacks, and can choose the wrong order."], "values": {"mean_charges_e": {"Sc": 1.51, "Fe": -0.02, "Sb": -0.12}, "mean_basin_volumes_Å3": {"Sc": 14.5, "Fe": 13.3, "Sb": 26.4}}, "structure": {"cell": {"a": 9.158}, "sites": [["Sc", "2a", 0, 0, 0], ["Fe", "8c", 0.25, 0.25, 0.25], ["Sb", "24g", 0, 0.1586, 0.3323]], "relaxed_in": "r²SCAN", "starting_structure": "a calculated one from the Alexandria database"}, "ground_state": {"method": "r²SCAN", "program": "our DFT code", "energy_above_hull_meV_per_atom": 118, "magnetic_order": "antiferromagnetic"}, "run_times": {"this_property": ["Our DFT code, r²SCAN single point with Bader charges (34 atoms, 128 k-points, spin-polarised): 1.9 min on 16 vCPUs (Intel Xeon)."]}}